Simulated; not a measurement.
{"formula": "MgGaSn2", "space_group": "P4/mmm", "property": "Bader charges", "method": {"name": "r²SCAN, with Bader's analysis of the density", "program": "our DFT code", "known_error": "In our tests on over 100 crystals, our DFT code's and VASP's mean charges of an element differed by 0.01 e in the median, and by about 0.3 e at most, in perchlorates, where our DFT code's match a calculation with all the electrons."}, "notes": ["A Bader charge is not an oxidation state: in a salt it's usually smaller, and in an alloy it also counts how the atoms share the space.", "Our own script averages the atoms' charges, and gives any maximum of the density on a bond between two like atoms of a non-metal or metalloid to those atoms.", "Electrons between the atoms, as in an electride, count as an atom's unless the density has a maximum there.", "The values leave out spin–orbit coupling.", "The remaining notes are on the crystal's structure and ground state.", "r²SCAN puts grey tin, the reference for Sn, about 0.1 eV per atom too far below white tin, the metal (against the real difference in Mehl et al., arXiv:2010.07168). So a metal's formation energy can be about 0.1 eV too high for each Sn atom, as our fit to measured intermetallics also finds, with a wide scatter. That changes its energy above the hull only where elemental Sn is a competing phase."], "values": {"mean_charges_e": {"Mg": 1.5, "Ga": -0.27, "Sn": -0.62}, "mean_basin_volumes_Å3": {"Mg": 7.7, "Ga": 22.7, "Sn": 31.0}}, "structure": {"cell": {"a": 4.642, "c": 4.286}, "sites": [["Mg", "1a", 0, 0, 0], ["Ga", "1c", 0.5, 0.5, 0], ["Sn", "2e", 0, 0.5, 0.5]], "relaxed_in": "r²SCAN", "starting_structure": "a calculated one from the Alexandria database"}, "ground_state": {"method": "r²SCAN", "program": "our DFT code", "energy_above_hull_meV_per_atom": 174, "magnetic_order": "none"}, "run_times": {"this_property": ["Our DFT code, r²SCAN single point with Bader charges (4 atoms, 2,304 k-points): 21 s on 4 vCPUs (AMD EPYC)."]}}